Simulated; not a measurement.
{"formula": "InGa2CrS6", "space_group": "C2/c", "property": "relaxed structure and formation energy", "method": {"name": "r²SCAN", "program": "dft", "known_error": "On compounds other than oxides and halides in our tests, it missed measured formation enthalpies by 0.06 eV per atom and volumes by 1.6% on average. Its competing phases and elements may have used any of our builds. Put on one zero, their energies agreed within 0.13 meV per atom in nine of ten, but about one magnetic run in fifty ended in another state."}, "notes": ["A learned potential took the relaxation's first steps, and DFT finished it. No distortion of lower symmetry was looked for, except any that an order of spins or orbitals brings, so the crystal may be unstable against one.", "The hull is built from a list of measured and predicted phases of these elements, in the same method. Most of those were relaxed by a learned potential and then loosely by DFT, which in a few left the potential's cell as it was.", "In our tests the cohesive energies of 22 transition metals missed by 0.4 eV per atom on average, and a compound carries its elements' errors in proportion.", "A label such as S1 counts that element's sites, in the structure's order.", "Our list of phases has no other structure of this formula, so none was compared.", "Its gap is called direct or indirect in the zone of the magnetic cell, which is twice as large as the crystal's primitive cell and folds its bands.", "r²SCAN can choose the wrong magnetic order, or give one to a crystal that really has none."], "caution": "Some of these results are doubtful; see the notes after them.", "values": {"formation_energy_eV_per_atom": -0.825, "energy_above_hull_meV_per_atom": 48, "cohesive_energy_eV_per_atom": 3.75, "band_gap_eV": 1.35, "gap_is_direct": false, "least_direct_gap_eV": 1.36, "density_g_per_cm3": 4.07, "volume_Å3_per_atom": 20.33, "magnetic_order": "antiferromagnetic", "kind_of_order_is_decided_in_this_method": true, "net_moment_μB_per_formula_unit": 0.0, "dimensions_of_bonding": 3, "is_polar": false, "nearest_neighbours_Å": {"Ga–S": 2.25, "Cr–S": 2.42, "In–S": 2.58}, "neighbours": {"In": "6 S (4 at 2.58 and 2 at 2.67 Å) [InS₆ octahedron, angles 78 to 98°]", "Ga": "4 S (1 at 2.25, 2 at 2.26 and 1 at 2.34 Å) [GaS₄ tetrahedron, angles 105 to 114°]", "Cr": "6 S (2 at 2.42, 2 at 2.43 and 2 at 2.50 Å) [CrS₆ octahedron, angles 82 to 99°]", "S1": "1 Ga at 2.34 Å, 2 Cr at 2.43 and 2.50 Å and 1 In at 2.67 Å", "S2": "1 Ga at 2.26 Å, 1 Cr at 2.42 Å and 1 In at 2.58 Å", "S3": "2 Ga at 2.25 and 2.26 Å (115° apart) and 1 In at 2.58 Å"}, "shortest_distances_of_other_pairs_Å": {"Cr–Cr": 3.73, "In–Cr": 3.75, "Ga–Ga": 3.8}, "lowest_mixture_of_other_formulas": [{"formula": "GaCrS3", "space_group": "Pnma", "share_of_atoms": 0.5, "formation_energy_eV_per_atom": -0.949, "structure_is_by_analogy": true}, {"formula": "InGaS3", "space_group": "Cmc2_1", "share_of_atoms": 0.5, "formation_energy_eV_per_atom": -0.798, "structure_is_from": "the Materials Project"}], "energy_above_that_mixture_meV_per_atom": 48}, "structure": {"cell": {"a": 11.912, "b": 10.943, "c": 6.369, "beta": 101.62}, "sites": [["In", "4e", 0, 0.2309, 0.25], ["Ga", "8f", 0.191, 0.0947, 0.8001], ["Cr", "4e", 0, 0.5887, 0.25], ["S", "8f", 0.1086, 0.4201, 0.1161], ["S", "8f", 0.1262, 0.2677, 0.6232], ["S", "8f", 0.132, 0.0765, 0.1128]], "relaxed_in": "r²SCAN", "before_relaxation": {"source": "a calculated one from the Alexandria database", "space_group": "C2/c", "cell": {"a": 11.985, "b": 11.014, "c": 6.411, "beta": 101.8}, "sites": [["In", "4e", 0, 0.2311, 0.25], ["Ga", "8f", 0.1914, 0.0953, 0.8], ["Cr", "4e", 0, 0.5887, 0.25], ["S", "8f", 0.1069, 0.4213, 0.1145], ["S", "8f", 0.1266, 0.2699, 0.6241], ["S", "8f", 0.1322, 0.0764, 0.1126]]}}, "notes_on_the_results": {"notes": ["Through its 6 S, In shares edges with 3 Cr, and corners with 8 Ga. Through its 4 S, Ga shares corners with 4 In, 2 Ga (Ga–S–Ga 115°) and 3 Cr. Through its 6 S, Cr shares edges with 3 In and 2 Cr, and corners with 6 Ga.", "The formation energy is relative to tetragonal In, α-Ga, antiferromagnetic bcc Cr and orthorhombic S₈.", "Without a U, the gap in r²SCAN of a compound with moments on an open d shell can be several times too narrow."]}, "run_times": {"relaxation_and_ground_state": ["The learned potential PET-OMat, first guess at the structure, which DFT may not use (20 atoms): 9 s on 4 vCPUs (Intel Xeon).", "r²SCAN single point, 4 runs (20 atoms, 30 k-points): from 9 s (light settings) to 32 s (spin-polarised) on 4 vCPUs (AMD EPYC), summing to 91 s.", "r²SCAN single point, 15 runs (spin-polarised): from 8 s (20 atoms, 32 k-points, light settings) to 35 s (40 atoms, 48 k-points) on 16 vCPUs (AMD EPYC), summing to 3.5 min.", "r²SCAN relaxation (20 atoms, 30 k-points, spin-polarised, 5 steps): 18 s on 16 vCPUs (AMD EPYC).", "r²SCAN single point with band energies, 3 runs (40 atoms, 48 k-points, spin-polarised): from 86 s (bands at 56 k-points) to 89 s (bands at 60 k-points) on 16 vCPUs (AMD EPYC), summing to 4.4 min.", "Together these used 2.3 vCPU-hours."]}}